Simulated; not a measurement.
{"formula": "RbLaCu2F8", "space_group": "I422", "property": "magnetic ordering temperature, exchange couplings and magnons", "method": {"name": "r²SCAN+U (U = 3 eV on Cu) fit to collinear orders' energies, with a classical Monte Carlo", "program": "The DFT code and UppASD 6.0.2", "known_error": "Our tests had too few crystals with such spins to give its error."}, "notes": ["These values belong to the calculated collinear order, which may well not be the real one, and another order would have others.", "The couplings are from the energies of collinear orders, with the relaxed crystal held. 14 runs were made, in cells of up to 24 atoms. The k-meshes have 30 to 75 points.", "The Curie–Weiss temperature is much rougher than an ordering temperature, and can have the wrong sign where couplings compete.", "With the same couplings, quantum spins S would have mean-field and Curie–Weiss temperatures (S + 1)/S times as large as these classical ones.", "With a U the couplings and magnons may still be too strong. Classical spins order too low, which can hide that in the temperature.", "The remaining notes are on the crystal's structure and ground state.", "In our tests on five chlorides and bromides, the gap in r²SCAN with a U was up to 1.5 eV too narrow. We have tested no fluoride, whose gap may be several eV too narrow.", "r²SCAN+U can choose the wrong magnetic order, or give one to a crystal that really has none."], "caution": "The crystal's structure or ground state is in some doubt; see the notes after the results.", "values": {"neel_temperature_K": null}, "structure": {"cell": {"a": 5.915, "c": 10.634}, "sites": [["Rb", "2a", 0, 0, 0], ["La", "2b", 0, 0, 0.5], ["Cu", "4d", 0, 0.5, 0.25], ["F", "16k", 0.1357, 0.3126, 0.6275]], "relaxed_in": "r²SCAN+U (U = 3 eV on Cu)", "starting_structure": "a calculated one, made by putting other elements into a structure from the Materials Project or the Crystallography Open Database and relaxing it with the learned potential PET-OMat"}, "ground_state": {"method": "r²SCAN+U", "program": "dft", "energy_above_hull_meV_per_atom": 47, "magnetic_order": "antiferromagnetic", "kind_of_order_is_decided_in_this_method": false}, "notes_on_the_results": {"notes": ["Without a U, this fit gave KCuF₃ five times its measured temperature, so with spins on Cu none of the figures below is given as a value.", "They are fitted to E = −Σ J e·e over pairs of unit vectors, so a positive J favours parallel spins. There are 7 couplings, out to 8.0 Å, which take in those of longer bonds. The fit misses the energies by 0.00 meV per spin, where those energies span 0.46 meV per spin. The spins are Cu 1.0 μB, by the orders' net moments.", "The chief couplings in meV, each with the first atom's number of such neighbours and how their spins lie: Cu–Cu +0.03 (4 at 4.18 Å, parallel), −0.04 (2 at 5.32 Å, opposed), −0.02 (4 at 5.92 Å, parallel), −0.07 (4 at 6.77 Å, opposed), −0.02 (4 at 6.77 Å, opposed), 0.00 (8 at 7.95 Å, opposed).", "All of one atom's couplings add up to: Cu +0.47 meV. In such a sum each counts as positive where it favours this order. In the model, parallel spins lie 0.43 meV per spin above this order, with the structure held.", "In the model this order is stable against every small turn, so no spiral, canting or other order lies lower.", "In a classical Monte Carlo (UppASD) it orders at 1.4 K, against 1.8 K in mean field. The Curie–Weiss temperature is −1.5 K for these classical spins.", "Magnons, by UppASD's linear spin-wave theory without anisotropy: their band is 1.3 meV wide, and long waves travel at 0.70 km/s in the fastest direction and 0.33 in the slowest.", "The remaining notes are on the crystal's structure and ground state.", "The magnetic order is undecided, since the lowest states are too close to rank with confidence.", "The gap depends on the order: in r²SCAN+U and on the same k-points, another state, with a net moment of 2.0 μB per formula unit, has a gap that is 0.21 eV narrower."]}, "run_times": {"this_property": ["r²SCAN+U single point, 11 runs (spin-polarised): from 21 s (24 atoms, 36 k-points) to 74 s (24 atoms, 32 k-points) on 4 vCPUs, summing to 8.4 min.", "r²SCAN+U single point, 3 runs (24 atoms, 30 k-points, spin-polarised): 15 to 21 s each on 16 vCPUs (Intel Xeon), summing to 51 s.", "UppASD, classical Heisenberg Monte Carlo temperature scan with the model's ground state and spin waves (4 spins and 52 couplings per cell, supercells of some thousands of spins): 23 s on 16 vCPUs (AMD EPYC).", "Together these used 53 vCPU-minutes."]}}